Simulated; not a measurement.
{"formula": "La5Sn2O12", "space_group": "C2/m", "property": "relaxed structure and formation energy", "method": {"name": "r²SCAN", "program": "dft", "known_error": "On oxides and halides in our tests, it missed measured formation enthalpies by 0.07 eV per atom and volumes by 1% on average. Its competing phases and elements may have used any of our builds. Put on one zero, their energies agreed within 0.13 meV per atom in nine of ten, but about one magnetic run in fifty ended in another state."}, "notes": ["A learned potential took the relaxation's first steps, and DFT finished it. No distortion of lower symmetry was looked for, except any that an order of spins or orbitals brings, so the crystal may be unstable against one.", "The values with spin–orbit coupling rest on a further run, with no atom moved and the spins started along c. All the others leave it out.", "The hull is built from a list of measured and predicted phases of these elements, in the same method. Most of those were relaxed by a learned potential and then loosely by DFT, which in a few left the potential's cell as it was.", "The states at the Fermi level are averaged over about 0.1 eV.", "A label such as La1 counts that element's sites, in the structure's order.", "The formation energy is relative to double hcp La, grey Sn and O₂ molecules.", "Our list of phases has no other structure of this formula, so none was compared.", "r²SCAN can give a metal moments that are too large, or that the real one lacks, and can choose the wrong order."], "caution": "Some of these results are doubtful; see the notes after them.", "values": {"formation_energy_eV_per_atom": -3.03, "energy_above_hull_meV_per_atom": 64, "cohesive_energy_eV_per_atom": 6.2, "band_gap_eV": 0.0, "states_at_fermi_level_per_eV_per_atom": 0.52, "unenhanced_sommerfeld_coefficient_mJ_per_K2_per_mol_of_atoms": 1.21, "density_g_per_cm3": 6.19, "volume_Å3_per_atom": 15.88, "magnetic_order": "ferromagnetic", "kind_of_order_is_decided_in_this_method": false, "net_moment_μB_per_formula_unit": 1.0, "formation_energy_with_spin_orbit_eV_per_atom": -3.029, "band_gap_with_spin_orbit_eV": 0.0, "states_at_fermi_level_with_spin_orbit_per_eV_per_atom": 0.51, "dimensions_of_bonding": 3, "is_polar": false, "nearest_neighbours_Å": {"Sn–O": 2.05, "La–O": 2.4}, "neighbours": {"La1": "6 O (2 at 2.46 and 4 at 2.49 Å) [LaO₆ octahedron, angles 77 to 103°]", "La2 and La3": "7 O at 2.40 to 2.53 Å", "Sn": "6 O (2 at 2.05, 2 at 2.07 and 2 at 2.12 Å) [SnO₆ octahedron, angles 82 to 96°]", "O1": "2 Sn at 2.07 Å (94° apart) and 1 La at 2.46 Å", "O2": "2 Sn at 2.12 Å (98° apart) and 2 La at 2.53 Å", "O3": "4 La at 2.43 to 2.50 Å", "O4": "1 Sn at 2.05 Å and 3 La (1 at 2.40, 1 at 2.51 and 1 at 2.53 Å)"}, "shortest_distances_of_other_pairs_Å": {"Sn–Sn": 3.02, "La–Sn": 3.54, "La–La": 3.73}, "lowest_mixture_of_other_formulas": [{"formula": "La2Sn2O7", "space_group": "Fd-3m", "share_of_atoms": 0.579, "formation_energy_eV_per_atom": -2.813, "structure_is_from": "the Materials Project"}, {"formula": "La2O3", "space_group": "P-3m1", "share_of_atoms": 0.263, "formation_energy_eV_per_atom": -3.683, "structure_is_from": "the Materials Project"}, {"formula": "La2O2(O2)", "space_group": "C2/m", "share_of_atoms": 0.158, "formation_energy_eV_per_atom": -3.141, "structure_is_by_analogy": true}], "energy_above_that_mixture_meV_per_atom": 64}, "structure": {"cell": {"a": 13.099, "b": 6.216, "c": 7.751, "beta": 107.09}, "sites": [["La", "2a", 0, 0, 0], ["La", "4i", 0.3027, 0, 0.6605], ["La", "4i", 0.3055, 0, 0.1428], ["Sn", "4h", 0, 0.2431, 0.5], ["O", "4i", -0.0001, 0, 0.682], ["O", "4i", 0.4986, 0, 0.6788], ["O", "8j", 0.1556, 0.2482, 0.0757], ["O", "8j", 0.1632, 0.2655, 0.5834]], "relaxed_in": "r²SCAN", "before_relaxation": {"source": "a calculated one from the Alexandria database", "space_group": "C2/m", "cell": {"a": 13.159, "b": 6.254, "c": 7.791, "beta": 107.13}, "sites": [["La", "2a", 0, 0, 0], ["La", "4i", 0.303, 0, 0.6619], ["La", "4i", 0.3048, 0, 0.1416], ["Sn", "4h", 0, 0.2439, 0.5], ["O", "4i", 0.0001, 0, 0.6842], ["O", "4i", 0.4984, 0, 0.6814], ["O", "8j", 0.1556, 0.2479, 0.0756], ["O", "8j", 0.1646, 0.2661, 0.5841]]}}, "notes_on_the_results": {"notes": ["A rougher run with slight opposed spins ended close enough in energy to parallel spins that those may not be the lowest, so the kind of order isn't decided.", "Through its 6 O, La1 shares edges with 2 La, and corners with 8 La (La–O–La 123 to 124°) and 4 Sn. Through its 7 O, La2 shares edges with 6 La and 2 Sn, and corners with 3 La and 2 Sn. Through its 7 O, La3 shares edges with 7 La and 2 Sn, and corners with 3 La. Through its 6 O, Sn shares edges with 4 La and 2 Sn, and corners with 4 La.", "The relaxed crystal is itself among the listed phases, one from Alexandria.", "The crystal's carriers and moments are those of holes in its anions' p bands. A functional without exact exchange spreads such holes too far, and so can a hybrid on the same symmetric structure. A real crystal would probably trap them, on single anions or in bonds between two, and not be a magnetic metal."]}, "run_times": {"relaxation_and_ground_state": ["The learned potential PET-MAD, first guess at the structure, which DFT may not use (19 atoms): 14 s on 4 vCPUs (Intel Xeon).", "r²SCAN single point, 2 runs (19 atoms): 13 s (36 k-points, spin-polarised) and 17 s (96 k-points, light settings) on 4 vCPUs (AMD EPYC).", "r²SCAN single point, 21 runs: from 10 s (19 atoms, 96 k-points, spin-polarised, light settings) to 31 s (38 atoms, 60 k-points, spin-polarised, light settings) on 16 vCPUs (AMD EPYC), summing to 7.2 min.", "r²SCAN relaxation, 2 runs (19 atoms, 135 k-points): 16 s (4 steps) and 24 s (spin-polarised, 5 steps) on 16 vCPUs (AMD EPYC).", "r²SCAN single point with band energies, 2 runs (19 atoms, 300 k-points, spin-polarised): 39 s (bands at 30 k-points) and 79 s (bands at 216 k-points) on 16 vCPUs (AMD EPYC).", "r²SCAN single point with density of states (19 atoms, 75 k-points, 600-point k-mesh for the density of states, spin-polarised): 26 s on 16 vCPUs (AMD EPYC).", "r²SCAN+SOC single point with density of states (19 atoms, 75 k-points, 600-point k-mesh for the density of states): 6.2 min on 16 vCPUs (AMD EPYC).", "Together these used 4.4 vCPU-hours."]}}